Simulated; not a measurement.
{"formula": "Ag6ZnSb", "space_group": "P-1", "property": "optical response and colour of a metal", "method": {"name": "r²SCAN", "program": "dft", "known_error": "In our tests on 21 metals, its reflectance near 633 nm missed the measured one by 4 percentage points in the median, but by 19 to 28 in copper, TiN and AuAl₂, and in an earlier test by 38 in VN."}, "notes": ["The spectrum is that of independent particles, without local fields or spin–orbit coupling. The free electrons' damping isn't calculated, but taken as 0.1 eV. The transitions between bands are smeared by 0.1 eV, and their lifetimes, which would smooth peaks and dips, are left out.", "A reflectance is a flat surface's at normal incidence, and the colour is that of its mirror reflection in daylight. They and ε are means over polarisations. The film is free-standing and has that mean ε, and the sunlight is AM1.5G. The sphere is far smaller than the wavelength, and a value for a range is a mean over photon energy.", "r²SCAN puts the filled d bands of Ag too high, so any transitions from them begin too low, in a true metal by some tenths of an eV.", "The lowest plasmon is taken as the first energy at which ε₁ rises through zero with an ε₂ under 2, or under 5 if that zero is sharp."], "structure": {"cell": {"a": 4.959, "b": 5.391, "c": 5.685, "alpha": 92.65, "beta": 95.12, "gamma": 96.13}, "sites": [["Ag", "2i", 0.0219, 0.4267, 0.7596], ["Ag", "2i", 0.2467, 0.946, 0.6007], ["Ag", "2i", 0.4651, 0.7483, 0.0282], ["Zn", "1a", 0, 0, 0], ["Sb", "1h", 0.5, 0.5, 0.5]], "relaxed_in": "r²SCAN", "starting_structure": "a calculated one from the Alexandria database"}, "values": {"unscreened_plasma_energy_of_free_electrons_eV": 5.2, "least_unscreened_plasma_energy_over_polarisations_eV": 4.4, "polarisation_of_plasmon_and_onset": "in the direction in which the crystal conducts best", "lowest_plasmon_eV": null, "interband_onset_eV": null, "reflectance_percent": {"450 nm": 66, "550 nm": 66, "633 nm": 67, "650 nm": 68}, "permittivity_at_633_nm": {"ε1": -12, "ε2": 21}, "interband_ε2": {"0.5 eV": 59, "0.75 eV": 44, "1 eV": 42, "1.25 eV": 36, "1.5 eV": 31, "2 eV": 20, "3 eV": 8.4, "5 eV": 3.9}, "plasmonic_quality_−ε1/ε2_at_633_nm": 0.6, "colour_CIELAB": {"L*": 85, "a*": 1, "b*": 0, "C*": 1}, "sunlight_absorbed_by_an_opaque_piece_percent": 31, "daylight_through_a_10_nm_film_percent": 22, "width_of_hyperbolic_range_eV": 0.0, "absorption_of_a_small_sphere_in_water_um2_per_um3": {"400 to 700 nm": 16, "700 to 1350 nm": 4.0}, "mean_interband_ε2_from_800_to_2500_nm": 41}, "ground_state": {"method": "r²SCAN", "program": "dft", "energy_above_hull_meV_per_atom": 105, "magnetic_order": "none"}, "notes_on_the_results": {"notes": ["The free electrons' plasma energy is 5.20 eV (5.9 at 41° from a, 5.2 at 52° from a and 4.4 at 44° from c). The plasmon is given for light polarised in the direction in which the crystal conducts best. That polarisation's ε₁ first rises through zero at 7.76 eV, but with an ε₂ of 2.3 that is too damped to count as a plasmon. With such a loss a zero counts only if its width is under a fifth of its energy, and this one's width is more than that energy. That polarisation has no plasmon up to 22 eV.", "For light polarised in the direction in which the crystal conducts best, the ε₂ of the transitions between bands is already over 1 at 0.3 eV, the lowest energy that is looked at, so no onset is given.", "At 633 nm, depending on the polarisation, the reflectance runs from 64 to 70%, a contrast of 6 points.", "The absorption of a small sphere of it in water has no strong, clear peak between 0.5 and 5 eV, but rises to 123 μm² per μm³ by 5 eV. The sphere's plasmon needs ε₁ near −3.5 and a small ε₂.", "From 7.35 eV to 8 eV, the highest that is looked at, ε₁ is negative for one polarisation and positive for another. But to count as hyperbolic it has to be larger in size than ε₂ in both, and no such range is 0.05 eV wide. Within that stretch it comes nearest at 7.90 eV, where ε is −0.17 + 2.1i at 40° from c and 0.18 + 2.4i at 48° from b."]}, "run_times": {"this_property": ["r²SCAN single point with independent-particle optics (8 atoms, 384 k-points, 117 bands, k·p interpolation between the k-points): 2.1 min on 16 vCPUs (Intel Xeon)."]}}